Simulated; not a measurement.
{"formula": "Sr5Nb4O15", "space_group": "P-3m1", "property": "Seebeck coefficient against doping and temperature", "of": {"carriers": "holes"}, "method": {"name": "Boltzmann equation at a constant relaxation time, on HSE06's bands with spin–orbit coupling, as our own script fitted them to its levels and r²SCAN's", "program": "The DFT code and BoltzTraP2 26.3.1", "known_error": "In our only tests with gaps over 1 eV in r²SCAN, on three oxides and TiCoSb, whose gaps reach 2.2 eV, it fell short of all 14 measured coefficients, typically by a third. Our checks add no k-points between the lines that a note describes, so a value can occasionally be off by several times what they show, above all where many bands cross near an edge, as in a supercell."}, "notes": ["Each mass is that of one parabolic band with as many holes and the same conductivity or Seebeck coefficient.", "The values without an axis are for grains of all orientations side by side.", "While one sign of carrier conducts, the coefficient depends on how the relaxation time changes with energy, and not on its length. The second set of values has scattering in proportion to the density of states, which in doped crystals missed measurements by more, nearly always falling short, and sometimes had the wrong sign.", "Doping only moves the Fermi level in the static crystal's bands, which is crude at 10²¹ per cm³. Phonon drag and polarons are left out, and whether the crystal can be so doped or so heated isn't calculated.", "The remaining notes are on the crystal's structure and ground state.", "In a wide-gap oxide of Ti, V, Nb, Ta, Mo or W, the gap in r²SCAN is typically 0 to 15% below the measured edge of absorption, by our tests."], "caution": "Some of these results are doubtful; see the notes after them.", "structure": {"cell": {"a": 5.666, "c": 11.502}, "sites": [["Sr", "1a", 0, 0, 0], ["Sr", "2d", "1/3", "2/3", 0.2183], ["Sr", "2d", "1/3", "2/3", 0.5629], ["Nb", "2c", 0, 0, 0.321], ["Nb", "2d", "1/3", "2/3", 0.894], ["O", "3e", 0.5, 0, 0], ["O", "6i", 0.1656, 0.8344, 0.8062], ["O", "6i", 0.169, 0.831, 0.3917]], "relaxed_in": "r²SCAN", "starting_structure": "a guess, made by putting other elements into another crystal's structure, and relaxing or resizing it with learned potentials"}, "values": {"net_doping_per_cm3": [1e+18, 1e+19, 1e+20, 1e+21], "seebeck_coefficient_microvolt_per_K": {"300 K": [590, 394, 217, 111], "600 K": [742, 544, 350, 181], "900 K": [804, 606, 409, 220]}, "seebeck_coefficient_with_scattering_by_density_of_states_microvolt_per_K": {"300 K": [498, 300, 111, 16], "600 K": [623, 425, 232, 85], "900 K": [704, 506, 311, 141]}, "seebeck_coefficient_by_axis_microvolt_per_K": {"a": {"300 K": [591, 394, 216, 116], "600 K": [747, 549, 356, 188], "900 K": [808, 610, 413, 224]}, "c": {"300 K": [590, 394, 220, null], "600 K": [714, 516, 322, 142], "900 K": [777, 579, 382, 195]}}, "conductivity_over_relaxation_time_1e18_per_ohm_m_s": {"300 K": [0.013, 0.13, 1.1, 7.3], "600 K": [0.0079, 0.079, 0.77, 6.6], "900 K": [0.0063, 0.063, 0.63, 5.8]}, "conductivity_over_relaxation_time_by_axis_1e18_per_ohm_m_s": {"a": {"300 K": [0.016, 0.16, 1.4, 8.9], "600 K": [0.01, 0.1, 0.98, 8.5], "900 K": [0.0082, 0.082, 0.82, 7.6]}, "c": {"300 K": [0.0067, 0.066, 0.57, null], "600 K": [0.0037, 0.037, 0.35, 2.8], "900 K": [0.0026, 0.026, 0.25, 2.2]}}, "fermi_level_below_the_valence_band_top_eV": {"300 K": [-0.11, -0.05, 0.01, 0.11], "600 K": [-0.31, -0.19, -0.07, 0.07], "900 K": [-0.53, -0.35, -0.17, 0.02]}, "conductivity_mass_in_electron_masses": {"300 K": [2.2, 2.2, 2.5, 3.9], "600 K": [3.5, 3.6, 3.7, 4.3], "900 K": [4.4, 4.4, 4.5, 4.9]}, "seebeck_mass_in_electron_masses": {"300 K": [2.1, 2.1, 2.4, 4.1], "600 K": [3.4, 3.4, 3.5, 4.1], "900 K": [3.7, 3.7, 3.7, 3.8]}, "highest_power_factor_over_relaxation_time_1e10_W_per_m_K2_s": {"300 K": 9.0, "600 K": 22, "900 K": 28}, "doping_at_that_power_factor_per_cm3": {"300 K": 1e+21, "600 K": 1e+21, "900 K": 1e+21}, "seebeck_coefficient_at_that_power_factor_microvolt_per_K": {"300 K": 111, "600 K": 181, "900 K": 220}, "gap_of_these_bands_eV": 4.05}, "ground_state": {"method": "r²SCAN", "program": "dft", "energy_above_hull_meV_per_atom": 15, "magnetic_order": "none"}, "notes_on_the_results": {"notes": ["The bands are r²SCAN's, corrected by a fit to HSE06's own levels at 36 k-points. Near the edges the fit misses a point that is left out of it by about 7 meV, on average.", "The bands have a gap of 4.05 eV, against a gap of 3.13 eV in r²SCAN with spin–orbit coupling.", "Within 0.3 eV of their top, the valence bands have maxima at A (one valley), at Γ (one valley, shared by 2 bands, 0.11 eV lower) and at Γ (one valley, 0.17 eV lower). Valleys with a barrier of under 15 meV between them count as one. Where two bands cross, the interpolation can make the crossing look like a valley.", "The sums count the calculated bands' states within 1.2 eV of the band edges, with BoltzTraP2's limit on the Fermi function's argument (fd._FD_XMAX) set to 60. For the second set, our script finds the mean squared velocity at each energy in bins of 0.005 meV, on up to eight randomly shifted k-meshes.", "BoltzTraP2 interpolated the bands from 180 k-points that symmetry leaves distinct, and misses further points near the edges by about 3 meV. The crystal's lattice planes lie up to 11.5 Å apart, so each k-point near a band edge was put on a line of 16 across the zone, at right angles to those planes. As a check, the sums were repeated with lines of half as many, and with a Fourier series that is smoother from one line to the next, each time with other random shifts. That changes the given tables of Seebeck coefficients and conductivities by 5% or less, with a coefficient's size taken as at least 86 μV/K and at most 500. Any that it changes by over 5%, or doesn't give, is null, as is an axis's coefficient wherever its conductivity is. So is any mass or power factor that rests on one, or itself changes by over 10%, or whose best doping isn't settled.", "The highest power factor is sought among the dopings of 10¹⁷ to 10²¹ per cm³ that give the coefficient the carriers' own sign, and leave the Fermi level within 0.5 eV of the gap. At 300, 600 and 900 K it is still rising at one of those limits.", "The remaining notes are on the crystal's structure and ground state.", "The crystal lies 15 meV per atom above another structure of this formula, a measured one (COD 8101224) in space group P-3c1."]}, "run_times": {"this_property": ["r²SCAN+SOC single point with band energies, 4 runs (24 atoms, 36 k-points): from 13 s (bands at 6 k-points) to 23 s (bands at 28 k-points) on 16 vCPUs (AMD EPYC), summing to 72 s.", "Gaussian-process model of a hybrid's correction to the bands, 3 runs: 1 to 2 s each on 4 vCPUs (AMD EPYC), summing to 4 s.", "HSE06+SOC single point with band energies, 5 runs (24 atoms, 18 k-points, bands at 6 k-points, light settings): 81 s to 1.9 min each on 32 vCPUs (AMD EPYC), summing to 7.9 min.", "r²SCAN+SOC single point with band energies, 2 runs (24 atoms, 36 k-points, bands at 67 k-points): 1.8 to 2.1 min each on 16 vCPUs (Intel Xeon).", "BoltzTraP2, band interpolation and Boltzmann transport, 3 runs (24 atoms, 17 bands): from 21 s to 25 s (both of those: 180 irreducible k-points) on 4 vCPUs (AMD EPYC), summing to 68 s.", "BoltzTraP2, band interpolation and search for valleys (24 atoms, 17 bands, 52 irreducible k-points): 2 s on 4 vCPUs (AMD EPYC).", "Together these used 5.6 vCPU-hours."]}}